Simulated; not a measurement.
{"formula": "YCu9Sn2", "space_group": "P4/mbm", "property": "relaxed structure and formation energy", "method": {"name": "r²SCAN", "program": "dft", "known_error": "On alloys and other crystals with few anions or none in our tests, it missed measured formation enthalpies by 0.05 eV per atom and volumes by 1.5% on average. Its competing phases and elements may have used any of our builds. Put on one zero, their energies agreed within 0.13 meV per atom in nine of ten, but about one magnetic run in fifty ended in another state."}, "notes": ["A learned potential took the relaxation's first steps, and DFT finished it. No distortion of lower symmetry was looked for, except any that an order of spins or orbitals brings, so the crystal may be unstable against one.", "The values with spin–orbit coupling rest on a further run, with no atom moved. All the others leave it out.", "The hull is built from a list of measured and predicted phases of these elements, in the same method. Most of those were relaxed by a learned potential and then loosely by DFT, which in a few left the potential's cell as it was.", "In our tests the cohesive energies of 22 transition metals missed by 0.4 eV per atom on average, and a compound carries its elements' errors in proportion.", "The states at the Fermi level are averaged over about 0.1 eV.", "A label such as Cu1 counts that element's sites, in the structure's order.", "The formation energy is relative to hcp Y (ferromagnetic in r²SCAN, unlike the real metal; the moments lower that metal by about 40 meV per Y atom), fcc Cu and grey Sn.", "Our list of phases has no other structure of this formula, so none was compared.", "r²SCAN puts grey tin, the reference for Sn, about 0.1 eV per atom too far below white tin, the metal (against the real difference in Mehl et al., arXiv:2010.07168). So a metal's formation energy can be about 0.1 eV too high for each Sn atom, as our fit to measured intermetallics also finds, with a wide scatter. That changes its energy above the hull only where elemental Sn is a competing phase."], "values": {"formation_energy_eV_per_atom": -0.154, "energy_above_hull_meV_per_atom": 19, "cohesive_energy_eV_per_atom": 3.96, "band_gap_eV": 0.0, "states_at_fermi_level_per_eV_per_atom": 0.21, "unenhanced_sommerfeld_coefficient_mJ_per_K2_per_mol_of_atoms": 0.5, "density_g_per_cm3": 8.59, "volume_Å3_per_atom": 14.47, "magnetic_order": "none", "formation_energy_with_spin_orbit_eV_per_atom": -0.153, "band_gap_with_spin_orbit_eV": 0.0, "states_at_fermi_level_with_spin_orbit_per_eV_per_atom": 0.21, "dimensions_of_bonding": 3, "is_polar": false, "nearest_neighbours_Å": {"Cu–Cu": 2.39, "Cu–Sn": 2.65, "Y–Cu": 3.06}, "neighbours": {"Y": "16 Cu (8 at 3.06 and 8 at 3.33 Å) and 4 Sn at 3.28 Å", "Cu1": "8 Cu (4 at 2.39 and 4 at 2.55 Å) and 4 Sn at 2.92 Å [icosahedron]", "Cu2": "8 Cu at 2.53 to 2.73 Å, 2 Sn at 2.90 Å and 2 Y at 3.06 Å [distorted icosahedron]", "Cu3": "7 Cu at 2.39 to 2.58 Å, 3 Sn (1 at 2.65 and 2 at 2.82 Å) and 2 Y at 3.33 Å [icosahedron]", "Sn": "12 Cu at 2.65 to 2.92 Å, 1 Sn at 3.06 Å and 2 Y at 3.28 Å"}, "lowest_mixture_of_other_formulas": [{"formula": "Cu", "share_of_atoms": 0.639}, {"formula": "Y3Cu4Sn4", "space_group": "Immm", "share_of_atoms": 0.306, "formation_energy_eV_per_atom": -0.567, "structure_is_from": "the Materials Project"}, {"formula": "Sn", "share_of_atoms": 0.056}], "energy_above_that_mixture_meV_per_atom": 19}, "structure": {"cell": {"a": 8.365, "c": 4.964}, "sites": [["Y", "2a", 0, 0, 0], ["Cu", "2c", 0, 0.5, 0.5], ["Cu", "8j", 0.0664, 0.203, 0.5], ["Cu", "8k", 0.172, 0.672, 0.246], ["Sn", "4g", 0.3705, 0.8705, 0]], "relaxed_in": "r²SCAN", "before_relaxation": {"source": "a calculated one from the Alexandria database", "space_group": "P4/mbm", "cell": {"a": 8.484, "c": 4.994}, "sites": [["Y", "2a", 0, 0, 0], ["Cu", "2c", 0, 0.5, 0.5], ["Cu", "8j", 0.0651, 0.2023, 0.5], ["Cu", "8k", 0.1726, 0.6726, 0.2462], ["Sn", "4g", 0.3703, 0.8703, 0]]}}, "notes_on_the_results": {"notes": ["The relaxed crystal is itself among the listed phases, one from Alexandria.", "No lower state came from starting with parallel spins."]}, "run_times": {"relaxation_and_ground_state": ["The learned potential PET-MAD, first guess at the structure, which DFT may not use (24 atoms): 14 s on 4 vCPUs (Intel Xeon).", "r²SCAN single point, 3 runs (24 atoms): from 14 s (90 k-points, light settings) to 44 s (90 k-points, spin-polarised, light settings) on 4 vCPUs, summing to 93 s.", "r²SCAN single point, 2 runs (24 atoms): 12 s (90 k-points, spin-polarised, light settings) and 30 s (250 k-points) on 16 vCPUs.", "r²SCAN relaxation (24 atoms, 128 k-points, 4 steps): 47 s on 4 vCPUs (Intel Xeon 6975P-C).", "r²SCAN single point with band energies (24 atoms, 128 k-points, bands at 88 k-points): 59 s on 4 vCPUs (Intel Xeon 6975P-C).", "r²SCAN single point with density of states (24 atoms, 54 k-points, 432-point k-mesh for the density of states): 43 s on 4 vCPUs (AMD EPYC 9R14).", "r²SCAN+SOC single point with density of states (24 atoms, 54 k-points, 432-point k-mesh for the density of states): 54 s on 16 vCPUs (Intel Xeon 6975P-C).", "Together these used 43 vCPU-minutes."]}}